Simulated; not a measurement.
{"material": "amorphous Si₇₈Al₂₂ oxynitride with 70% N", "family": "silicate glasses and oxynitrides", "design": {"base": "Si", "second": "Al", "second_percent": 22, "third": null, "third_percent": 0, "fourth": null, "fourth_percent": 0, "nitrogen": 70}, "nominal_atomic_percent": {"Al": 9.17, "N": 40.83, "O": 17.5, "Si": 32.5}, "method": "One cell of this glass, which learned potentials quenched from the melt and DFT then relaxed. One cell's values scatter about the glass's. Springs kept the hot anions from pairing. So fast a quench leaves more disorder than a real glass has, and the composition may really crystallise or unmix. VASP then calculated the cells in r²SCAN+rVV10 at one k-point, without spin. A cell counts as relaxed if no force is over 0.15 eV/Å. A learned potential proposes how the ions follow a strain or a field, and directions in which it slides are pinned. That can leave one cell's modulus a fifth too high. The moduli are Voigt's averages, an upper bound. Neighbours are counted within 1.32 times the cation's usual distance to its three nearest anions, and their means are over the cations. The mean bond length averages each kind of bond's median. The formation energy is from the elements' crystals and molecules, whose runs had their own cutoff and k-meshes, with no correction. The electrons' responses are plain r²SCAN's. The spectrum is of independent electrons on a finer mesh, with the empty bands raised by HSE06's shift. Tauc's line is fitted where α is 30,000 to 200,000 per cm, and no gap is given where it ends well below the cells' lowest transitions. The index is at 633 nm, from ε∞ in a finite field, with that spectrum's dispersion.", "check_against_measurements": {"summary": "Against measurements on dense films and bulk glasses of oxides and oxynitrides, this method's mean error, and its root-mean-square error in a change, were: density 1% low and 5% (45 cases); Young's modulus 18% low and 21% (29 cases); index 1% high and 3% (34 cases); dielectric constant κ 3% low and 37% (76 cases); Tauc gap 13% low and 23% (31 cases, and 1 with no value). Over amorphous materials of all sorts, they were 1% high and 2% for 50 bond lengths, and 1% high and 13% for 53 coordination numbers. No formation energy or thermal conductivity was compared.", "properties": {"density": {"bar": "met", "least_change_taken_as_resolved": "12%"}, "Young's modulus": {"bar": "missed, with an error in a change of 21% (23% among films), against a bar of 11% and 64% for predicting no change", "least_change_taken_as_resolved": "26%"}, "refractive index": {"bar": "missed, with an error in a change of 4.1% among films, against a bar of 3.5% and 19% for predicting no change", "least_change_taken_as_resolved": "7%"}, "dielectric constant κ": {"bar": "missed, with an error in a change of 37% (45% among films), against a bar of 15% and 90% for predicting no change", "least_change_taken_as_resolved": "45%"}, "Tauc gap": {"bar": "missed, with an error in a change of 23%, against a bar of 9% and 39% for predicting no change", "least_change_taken_as_resolved": "26%"}, "mean bond length": {"bar": "missed, with an error in a change of 2.7% among films, against a bar of 2% and 22% for predicting no change", "least_change_taken_as_resolved": "4%"}, "mean coordination number": {"bar": "missed, with an error in a change of 13% (15% among films), against a bar of 10% and 69% for predicting no change", "least_change_taken_as_resolved": "17%"}}}, "atoms_in_the_cell": {"Al": 9, "N": 41, "O": 18, "Si": 33}, "density_g_per_cm3": 2.866, "youngs_modulus_gpa": 197.434, "mean_coordination": 4.0, "mean_bond_length_angstrom": 1.736, "formation_energy_ev_per_atom": -1.616, "static_dielectric_constant": 7.489, "refractive_index": 1.879, "tauc_gap_ev": 4.781, "bulk_modulus_gpa": 137.059, "shear_modulus_gpa": 78.352, "electronic_dielectric_constant": 3.446, "hse06_gap_between_levels_at_gamma_ev": 4.314, "failures": [], "structure_from_the_learned_potential": {"cubic_cell_side_angstrom": 10.563, "positions_angstrom": {"Al": [[7.807, 5.122, 4.878], [6.23, 9.006, 2.246], [4.881, 10.151, 9.723], [5.247, 2.116, 3.884], [1.27, 9.172, 5.217], [9.65, 10.054, 9.903], [5.367, 2.485, 7.225], [10.522, 4.242, 9.361], [2.329, 6.189, 4.487]], "N": [[1.517, 4.995, 10.434], [2.363, 4.492, 5.073], [2.731, 1.669, 9.782], [10.27, 3.362, 0.412], [9.509, 5.875, 9.429], [9.696, 9.071, 5.095], [5.706, 8.751, 0.374], [0.283, 5.034, 7.442], [8.095, 5.089, 2.911], [9.465, 5.937, 4.93], [2.57, 3.753, 7.891], [9.621, 7.562, 7.243], [3.503, 6.778, 0.66], [6.782, 2.387, 3.008], [9.262, 1.677, 2.252], [6.26, 7.358, 3.034], [3.811, 1.469, 7.191], [8.176, 0.881, 5.014], [3.941, 0.991, 3.497], [1.337, 2.097, 3.404], [7.723, 6.86, 0.743], [7.669, 9.969, 2.864], [0.584, 4.727, 2.995], [7.119, 1.744, 7.545], [5.946, 5.259, 4.811], [7.27, 8.911, 6.451], [4.764, 9.587, 7.952], [1.869, 9.98, 6.748], [0.382, 3.195, 5.749], [5.511, 4.894, 2.022], [8.231, 3.644, 5.821], [0.786, 10.28, 9.43], [1.611, 0.69, 1.458], [4.482, 9.653, 5.453], [8.739, 1.122, 10.029], [9.432, 0.136, 7.52], [1.202, 7.355, 5.241], [4.338, 3.999, 10.086], [5.183, 4.389, 7.387], [9.097, 7.515, 2.928], [3.282, 9.625, 0.015]], "O": [[5.839, 2.309, 5.492], [5.101, 7.196, 6.597], [4.415, 9.131, 2.522], [7.323, 7.905, 8.867], [10.181, 6.063, 1.377], [9.573, 8.475, 10.543], [7.348, 6.113, 6.852], [3.616, 2.616, 1.6], [7.604, 3.355, 0.723], [5.698, 6.123, 9.959], [3.75, 6.527, 3.615], [5.234, 1.259, 10.3], [1.058, 1.691, 7.737], [3.376, 6.105, 8.659], [9.438, 3.036, 8.163], [1.243, 7.275, 9.027], [2.241, 9.557, 3.862], [10.393, 10.045, 2.874]], "Si": [[6.996, 3.891, 2.131], [3.611, 10.356, 6.87], [9.148, 9.125, 3.365], [0.678, 0.113, 7.786], [8.583, 1.54, 8.376], [7.948, 1.096, 3.241], [5.497, 8.81, 6.602], [2.559, 2.094, 8.155], [2.695, 1.584, 2.474], [4.003, 8.426, 0.902], [2.036, 0.206, 10.445], [7.468, 2.158, 5.909], [9.315, 6.889, 0.179], [10.52, 6.558, 8.285], [4.754, 5.37, 0.507], [3.931, 4.604, 8.494], [5.75, 5.693, 6.449], [7.661, 6.739, 2.4], [8.941, 2.366, 0.683], [5.267, 6.023, 3.447], [10.114, 7.339, 5.59], [8.574, 10.055, 6.058], [1.593, 4.195, 6.571], [0.548, 4.618, 1.2], [1.102, 3.567, 4.235], [4.066, 2.371, 0.029], [3.787, 9.91, 3.911], [2.333, 6.371, 9.905], [9.781, 5.852, 3.193], [7.904, 7.573, 7.387], [0.282, 1.009, 2.492], [6.583, 7.433, 10.222], [9.686, 3.839, 6.652]]}}, "structure_relaxed_by_dft": {"cubic_cell_side_angstrom": 10.559, "positions_angstrom": {"Al": [[7.807, 5.13, 4.887], [6.224, 9.007, 2.239], [4.879, 10.145, 9.72], [5.237, 2.127, 3.867], [1.273, 9.169, 5.215], [9.64, 10.052, 9.9], [5.365, 2.486, 7.209], [10.503, 4.238, 9.346], [2.351, 6.205, 4.511]], "N": [[1.514, 5.0, 10.434], [2.367, 4.498, 5.072], [2.739, 1.662, 9.776], [10.266, 3.353, 0.396], [9.498, 5.872, 9.425], [9.702, 9.067, 5.094], [5.697, 8.746, 0.371], [0.28, 5.02, 7.451], [8.086, 5.087, 2.913], [9.466, 5.935, 4.927], [2.581, 3.758, 7.89], [9.616, 7.557, 7.242], [3.499, 6.777, 0.666], [6.783, 2.381, 3.001], [9.26, 1.683, 2.248], [6.26, 7.36, 3.024], [3.808, 1.476, 7.182], [8.174, 0.877, 5.01], [3.932, 0.984, 3.502], [1.339, 2.1, 3.4], [7.72, 6.864, 0.74], [7.666, 9.96, 2.865], [0.567, 4.706, 2.989], [7.11, 1.738, 7.534], [5.947, 5.264, 4.81], [7.268, 8.906, 6.444], [4.767, 9.593, 7.95], [1.868, 9.983, 6.743], [0.385, 3.194, 5.744], [5.502, 4.889, 2.03], [8.234, 3.64, 5.813], [0.775, 10.29, 9.421], [1.608, 0.691, 1.451], [4.479, 9.644, 5.453], [8.722, 1.117, 10.028], [9.427, 0.145, 7.513], [1.209, 7.351, 5.259], [4.335, 3.994, 10.09], [5.194, 4.386, 7.39], [9.102, 7.51, 2.929], [3.274, 9.615, 0.004]], "O": [[5.838, 2.316, 5.479], [5.098, 7.192, 6.603], [4.408, 9.126, 2.516], [7.312, 7.887, 8.856], [10.171, 6.057, 1.375], [9.581, 8.473, 10.545], [7.354, 6.108, 6.83], [3.617, 2.61, 1.607], [7.601, 3.363, 0.719], [5.69, 6.115, 9.971], [3.753, 6.536, 3.61], [5.239, 1.247, 10.319], [1.068, 1.697, 7.725], [3.382, 6.109, 8.661], [9.425, 3.033, 8.168], [1.243, 7.271, 9.023], [2.236, 9.54, 3.852], [10.381, 10.05, 2.87]], "Si": [[6.991, 3.889, 2.131], [3.609, 10.356, 6.871], [9.147, 9.118, 3.365], [0.675, 0.123, 7.778], [8.568, 1.535, 8.375], [7.949, 1.091, 3.236], [5.496, 8.806, 6.605], [2.564, 2.1, 8.153], [2.691, 1.574, 2.475], [3.995, 8.427, 0.901], [2.033, 0.202, 10.434], [7.466, 2.156, 5.901], [9.307, 6.887, 0.176], [10.512, 6.554, 8.286], [4.736, 5.364, 0.52], [3.942, 4.608, 8.496], [5.748, 5.689, 6.449], [7.663, 6.74, 2.396], [8.935, 2.367, 0.679], [5.271, 6.027, 3.445], [10.118, 7.331, 5.592], [8.572, 10.053, 6.056], [1.597, 4.189, 6.574], [0.542, 4.61, 1.193], [1.108, 3.569, 4.234], [4.071, 2.368, 0.032], [3.781, 9.899, 3.91], [2.336, 6.373, 9.907], [9.776, 5.841, 3.196], [7.903, 7.568, 7.377], [0.282, 1.015, 2.486], [6.576, 7.427, 10.218], [9.682, 3.829, 6.649]]}}, "run_times": ["melt and quench on the learned potential PET-MAD-S 1.6, 3 runs (101 atoms): 3,283 to 3,354 s each on 4 vCPUs (Intel Xeon).", "r²SCAN+rVV10 relaxation in VASP, 6 runs (98 to 103 atoms): 198 to 325 s each on 16 vCPUs (AMD EPYC, Intel Xeon).", "r²SCAN response to a field in VASP, 4 runs (98 to 103 atoms): 687 to 1,280 s each on 16 vCPUs (AMD EPYC).", "r²SCAN+rVV10 force constants in VASP, 4 runs (98 to 103 atoms): 409 to 891 s each on 16 vCPUs (AMD EPYC, Intel Xeon).", "r²SCAN+rVV10 elastic constants in VASP, 6 runs (98 to 103 atoms): 616 to 772 s each on 16 vCPUs (AMD EPYC).", "HSE06 levels in VASP, 4 runs (98 to 103 atoms): 83 to 149 s each on 16 vCPUs (AMD EPYC, Intel Xeon).", "r²SCAN optical spectrum in VASP, 4 runs (98 to 103 atoms): 250 to 396 s each on 16 vCPUs (AMD EPYC, Intel Xeon).", "melt and quench on the learned potential PET-MAD-S 1.6 (with VASP's single points, to correct its pressure), 3 runs (98 to 103 atoms): 7,063 to 8,210 s each on 4 vCPUs (AMD EPYC)."]}